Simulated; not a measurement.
{"formula": "Cd2OS", "space_group": "P3m1", "property": "Bader charges", "method": {"name": "r²SCAN, with Bader's analysis of the density", "program": "our DFT code", "known_error": "In our tests on over 100 crystals, our DFT code's and VASP's mean charges of an element differed by 0.01 e in the median, and by about 0.3 e at most, in perchlorates, where our DFT code's match a calculation with all the electrons."}, "notes": ["Sites are numbered by element in the order of the structure's list, and are given only where an element's atoms differ by 0.05 e or more.", "A Bader charge is not an oxidation state: in a salt it's usually smaller, and in an alloy it also counts how the atoms share the space.", "Our own script averages the atoms' charges, and gives any maximum of the density on a bond between two like atoms of a non-metal or metalloid to those atoms.", "Electrons between the atoms, as in an electride, count as an atom's unless the density has a maximum there."], "caution": "The crystal's structure or ground state is in some doubt; see the notes after the results.", "values": {"mean_charges_e": {"Cd": 1.06, "O": -1.2, "S": -0.93}, "charges_of_unlike_sites_e": {"Cd1": 0.96, "Cd2": 1.16}, "mean_basin_volumes_Å3": {"Cd": 19.2, "O": 16.6, "S": 26.9}}, "structure": {"cell": {"a": 3.86, "c": 6.351}, "sites": [["Cd", "1a", 0, 0, 0], ["Cd", "1b", "1/3", "2/3", 0.4311], ["O", "1a", 0, 0, 0.3437], ["S", "1b", "1/3", "2/3", 0.8303]], "relaxed_in": "r²SCAN", "starting_structure": "a calculated one from the Open Quantum Materials Database"}, "ground_state": {"method": "r²SCAN", "program": "our DFT code", "energy_above_hull_meV_per_atom": 139, "magnetic_order": "none"}, "notes_on_the_results": {"notes": ["The remaining notes are on the crystal's structure and ground state.", "Another structure of this formula, one from Alexandria in space group I-42d, lies 67 meV per atom below the crystal.", "The ground state's bands, in r²SCAN, touch or overlap only slightly, and that functional can close a real gap."]}, "run_times": {"this_property": ["Our DFT code, r²SCAN single point with Bader charges (4 atoms, 3,179 k-points): 28 s on 4 vCPUs (AMD EPYC)."]}}